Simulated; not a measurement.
{"formula": "Mo2FePt", "space_group": "P4/mmm", "property": "magnetic ordering temperature, exchange couplings and magnons", "method": {"name": "r²SCAN linear response, with a classical Monte Carlo", "program": "The DFT code and UppASD 6.0.2"}, "notes": ["The spins are turned slightly, with all the electrons free to relax, and the energy is mapped on E = −Σ J e·e over pairs of unit vectors, so a positive J favours parallel spins.", "The Curie–Weiss temperature is much rougher than an ordering temperature, and can have the wrong sign where couplings compete.", "A coupling's neighbours are the number of such pairs that an atom of its first site has, on average.", "The values leave out spin–orbit coupling.", "The remaining notes are on the crystal's structure and ground state.", "r²SCAN puts the magnetic metals Cr, Fe and Co too low in energy beside many of their compounds, so one that has been made can seem unstable, most of all where that element is among its competing phases.", "r²SCAN can give a metal moments that are too large, or that the real one lacks, and can choose the wrong order."], "caution": "Some of these results are doubtful; see the notes after them.", "values": {"neel_temperature_K": 170, "mean_field_temperature_K": 287, "curie_weiss_temperature_K": -679, "model_keeps_the_order": true, "magnon_bandwidth_meV": 113, "mean_spins_with_what_they_induce_μB": {"Fe": 1.83}, "chief_couplings": [{"pair": "Fe–Fe", "distance_Å": 2.72, "neighbours": 4, "spins": "opposed", "J_meV": -21.5}, {"pair": "Fe–Fe", "distance_Å": 3.84, "neighbours": 4, "spins": "parallel", "J_meV": -2.8}, {"pair": "Fe–Fe", "distance_Å": 5.43, "neighbours": 4, "spins": "parallel", "J_meV": -14.1}, {"pair": "Fe–Fe", "distance_Å": 6.07, "neighbours": 8, "spins": "opposed", "J_meV": -3.5}, {"pair": "Fe–Fe", "distance_Å": 7.74, "neighbours": 2, "spins": "opposed", "J_meV": 1.7}, {"pair": "Fe–Fe", "distance_Å": 8.15, "neighbours": 4, "spins": "opposed", "J_meV": -4.6}, {"pair": "Fe–Fe", "distance_Å": 8.2, "neighbours": 8, "spins": "parallel", "J_meV": 1.0}]}, "structure": {"cell": {"a": 2.716, "c": 7.735}, "sites": [["Mo", "2g", 0, 0, 0.2308], ["Fe", "1c", 0.5, 0.5, 0], ["Pt", "1d", 0.5, 0.5, 0.5]], "relaxed_in": "r²SCAN", "starting_structure": "a calculated one from the Alexandria database"}, "ground_state": {"method": "r²SCAN", "program": "dft", "energy_above_hull_meV_per_atom": 132, "magnetic_order": "antiferromagnetic"}, "notes_on_the_results": {"notes": ["In this calculation it is a metal.", "All of one atom's couplings add up to: Fe +74.3 meV. In such a sum each counts as positive where it favours this order. The model fades them out between 12 and 24 Å, and each sum is of the faded ones, though the chief couplings are given whole. In the model, parallel spins lie 125 meV per spin above this order, with the structure held.", "In the model this order is stable against every small turn, so no spiral, canting or other order lies lower.", "Couplings that oppose this order cancel 61% of those that favour it. The Monte Carlo's figure is sensitive to errors in that share.", "The magnons are from linear spin-wave theory without anisotropy, and long waves travel at 46 km/s. But the long waves depend too much on distant couplings for that to be given as a value. The higher magnons would be broadened by the electrons' spin flips.", "The response is on a k-mesh of 1,125 points, with a smearing of 0.1 eV.", "A metal's distant couplings converge slowly. In our test on 142 metals of up to 16 atoms, by the force theorem, a k-mesh 1.5 times as fine, with the couplings faded out by 36 Å, changed the mean-field temperature by a median 1%. It changed those stiffnesses and magnon speeds that we would give as values by a median 3%, and one in ten by over 14%, and it reversed the order's stability against small turns in 9 of the metals."]}, "run_times": {"this_property": ["r²SCAN single point (8 atoms, 147 k-points, spin-polarised, light settings): 7 s on 4 vCPUs (Intel Xeon).", "r²SCAN single point with exchange couplings (8 atoms, 1,125 k-points, spin-polarised): 12 min on 8 vCPUs (Intel Xeon).", "UppASD, classical Heisenberg Monte Carlo temperature scan with the model's ground state and spin waves (2 spins and 1,014 couplings per cell, supercells of some thousands of spins): 7.8 min on 2 vCPUs (AMD EPYC).", "Together these used 1.9 vCPU-hours."]}}